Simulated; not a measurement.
{"formula": "MgFeF6", "space_group": "P-1", "property": "band gap", "method": {"name": "HSE06, without phonons or spin–orbit coupling", "program": "dft", "known_error": "In our tests on 44 magnetic insulators of 3d metals, HSE06 missed the measured gap, mostly an edge of absorption, by 0.7 eV on average, and was usually too wide."}, "notes": ["Whether the gap is direct is judged in the zone of the magnetic cell, which is twice as large as the crystal's primitive cell and folds its bands.", "The remaining notes are on the crystal's structure and ground state.", "r²SCAN+U can choose the wrong magnetic order, or give one to a crystal that really has none.", "With a U, an order of the d orbitals can distort a crystal far more than it really does."], "values": {"band_gap_eV": 2.24, "gap_type": "indirect, but nearly direct", "least_direct_gap_eV": 2.27, "sizes_of_the_largest_moments_within_atomic_spheres_μB": {"Fe": 3.3, "F": 0.14}}, "structure": {"cell": {"a": 4.94, "b": 4.984, "c": 5.225, "alpha": 63.48, "beta": 62.36, "gamma": 61.61}, "sites": [["Mg", "1a", 0, 0, 0], ["Fe", "1h", 0.5, 0.5, 0.5], ["F", "2i", 0.1473, 0.3828, 0.7374], ["F", "2i", 0.2539, 0.862, 0.2518], ["F", "2i", 0.3889, 0.7343, 0.7356]], "relaxed_in": "r²SCAN+U (U = 2.5 eV on Fe)", "starting_structure": "a calculated one from the Materials Project"}, "ground_state": {"method": "r²SCAN+U", "program": "dft", "energy_above_hull_meV_per_atom": 23, "band_gap_eV": 0.72, "magnetic_order": "antiferromagnetic"}, "notes_on_the_results": {"notes": ["The remaining notes are on the crystal's structure and ground state.", "The crystal's relaxation began in space group R-3 with 8 atoms in the primitive cell, and didn't keep that symmetry."]}, "run_times": {"this_property": ["HSE06 single point with band energies (16 atoms, 40 k-points, bands at 4 k-points, spin-polarised): 37 s on 16 vCPUs (AMD EPYC)."]}}